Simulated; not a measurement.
{"material": "amorphous Si₈₅B₈Zr₇ oxynitride with 37% N", "family": "silicate glasses and oxynitrides", "design": {"base": "Si", "second": "B", "second_percent": 8, "third": "Zr", "third_percent": 7, "fourth": null, "fourth_percent": 0, "nitrogen": 37}, "nominal_atomic_percent": {"B": 3.01, "N": 23.06, "O": 39.26, "Si": 32.03, "Zr": 2.64}, "method": "One cell of this glass, which learned potentials quenched from the melt and DFT then relaxed. One cell's values scatter about the glass's. Springs kept the hot anions from pairing. So fast a quench leaves more disorder than a real glass has, and the composition may really crystallise or unmix. VASP then calculated the cells in r²SCAN+rVV10 at one k-point, without spin. A cell counts as relaxed if no force is over 0.15 eV/Å. A learned potential proposes how the ions follow a strain or a field, and directions in which it slides are pinned. That can leave one cell's modulus a fifth too high. The moduli are Voigt's averages, an upper bound. Neighbours are counted within 1.32 times the cation's usual distance to its three nearest anions, and their means are over the cations. The mean bond length averages each kind of bond's median. The formation energy is from the elements' crystals and molecules, whose runs had their own cutoff and k-meshes, with no correction. The electrons' responses are plain r²SCAN's. The spectrum is of independent electrons on a finer mesh, with the empty bands raised by HSE06's shift. Tauc's line is fitted where α is 30,000 to 200,000 per cm, and no gap is given where it ends well below the cells' lowest transitions. The index is at 633 nm, from ε∞ in a finite field, with that spectrum's dispersion.", "check_against_measurements": {"summary": "Against measurements on dense films and bulk glasses of oxides and oxynitrides, this method's mean error, and its root-mean-square error in a change, were: density 1% low and 5% (45 cases); Young's modulus 18% low and 21% (29 cases); index 1% high and 3% (34 cases); dielectric constant κ 3% low and 37% (76 cases); Tauc gap 13% low and 23% (31 cases, and 1 with no value). Over amorphous materials of all sorts, they were 1% high and 2% for 50 bond lengths, and 1% high and 13% for 53 coordination numbers. No formation energy or thermal conductivity was compared.", "properties": {"density": {"bar": "met", "least_change_taken_as_resolved": "12%"}, "Young's modulus": {"bar": "missed, with an error in a change of 21% (23% among films), against a bar of 11% and 64% for predicting no change", "least_change_taken_as_resolved": "26%"}, "refractive index": {"bar": "missed, with an error in a change of 4.1% among films, against a bar of 3.5% and 19% for predicting no change", "least_change_taken_as_resolved": "7%"}, "dielectric constant κ": {"bar": "missed, with an error in a change of 37% (45% among films), against a bar of 15% and 90% for predicting no change", "least_change_taken_as_resolved": "57%"}, "Tauc gap": {"bar": "missed, with an error in a change of 23%, against a bar of 9% and 39% for predicting no change", "least_change_taken_as_resolved": "26%"}, "mean bond length": {"bar": "missed, with an error in a change of 2.7% among films, against a bar of 2% and 22% for predicting no change", "least_change_taken_as_resolved": "4%"}, "mean coordination number": {"bar": "missed, with an error in a change of 13% (15% among films), against a bar of 10% and 69% for predicting no change", "least_change_taken_as_resolved": "17%"}}}, "caution": "Some of these results are doubtful; see the notes after them.", "atoms_in_the_cell": {"B": 3, "N": 23, "O": 38, "Si": 31, "Zr": 3}, "density_g_per_cm3": 2.911, "youngs_modulus_gpa": 119.863, "mean_coordination": 3.973, "mean_bond_length_angstrom": 1.699, "formation_energy_ev_per_atom": -2.204, "static_dielectric_constant": 6.705, "refractive_index": 1.772, "tauc_gap_ev": 3.346, "bulk_modulus_gpa": 89.744, "shear_modulus_gpa": 46.917, "electronic_dielectric_constant": 3.065, "hse06_gap_between_levels_at_gamma_ev": 3.517, "failures": [], "structure_from_the_learned_potential": {"cubic_cell_side_angstrom": 10.629, "positions_angstrom": {"B": [[2.306, 1.778, 0.353], [2.035, 2.094, 4.697], [0.244, 6.096, 3.047]], "N": [[0.33, 7.446, 7.91], [1.279, 1.18, 10.316], [9.822, 3.795, 0.571], [7.217, 10.182, 0.377], [0.631, 1.137, 7.501], [0.705, 7.296, 2.479], [3.446, 10.078, 3.68], [1.031, 4.879, 3.213], [4.041, 9.474, 6.453], [5.713, 0.728, 2.456], [3.197, 0.992, 1.294], [5.956, 2.364, 6.564], [5.605, 6.117, 2.389], [1.698, 1.764, 3.357], [2.388, 3.228, 0.532], [5.797, 8.555, 2.633], [5.745, 4.34, 4.429], [8.605, 8.535, 9.208], [6.809, 0.911, 8.437], [7.747, 2.027, 4.892], [9.715, 4.943, 8.094], [2.717, 1.258, 5.675], [5.174, 7.138, 5.149]], "O": [[7.496, 4.266, 2.262], [7.701, 2.026, 1.088], [6.664, 9.063, 6.877], [10.11, 0.835, 4.89], [9.535, 2.615, 2.845], [0.945, 5.602, 5.974], [8.385, 0.295, 2.908], [9.691, 8.692, 3.898], [9.644, 6.027, 3.669], [9.52, 9.796, 6.802], [9.055, 6.154, 10.377], [9.579, 9.121, 1.156], [7.65, 4.524, 6.236], [5.353, 1.381, 10.573], [7.335, 6.173, 8.378], [1.358, 7.871, 10.502], [2.677, 3.143, 7.731], [1.352, 9.718, 5.67], [2.912, 8.487, 8.538], [9.422, 0.392, 9.743], [5.9, 9.905, 4.769], [6.75, 7.292, 0.13], [5.084, 9.693, 9.182], [3.398, 5.145, 9.223], [5.028, 3.285, 1.893], [4.262, 8.031, 0.617], [2.822, 5.719, 1.068], [3.202, 5.377, 4.658], [4.537, 4.975, 6.866], [7.538, 3.516, 8.64], [9.339, 6.944, 6.095], [3.178, 0.585, 8.235], [1.631, 3.277, 5.266], [5.021, 3.242, 8.879], [0.473, 9.573, 8.823], [7.537, 7.284, 4.242], [0.979, 5.24, 9.9], [1.166, 9.85, 2.309]], "Si": [[2.433, 4.746, 10.466], [10.521, 8.784, 2.463], [8.966, 1.467, 3.915], [2.338, 0.359, 2.633], [10.453, 6.094, 7.016], [2.31, 1.632, 7.313], [1.693, 4.8, 4.773], [7.888, 7.016, 9.66], [6.308, 2.523, 8.221], [0.306, 0.646, 9.175], [5.916, 4.434, 2.678], [1.425, 8.186, 8.962], [5.459, 8.672, 5.907], [8.58, 3.282, 1.572], [9.09, 7.282, 4.509], [7.275, 0.602, 1.743], [9.808, 8.729, 8.025], [3.921, 4.118, 8.106], [2.922, 10.211, 5.354], [6.117, 0.17, 9.795], [3.848, 9.745, 8.15], [0.141, 0.102, 6.175], [4.747, 1.722, 1.419], [10.032, 4.931, 9.908], [4.674, 5.45, 5.321], [5.16, 9.994, 3.28], [8.033, 4.795, 7.786], [8.767, 9.711, 10.487], [5.616, 7.494, 1.257], [6.789, 3.339, 5.44], [6.062, 7.206, 3.656]], "Zr": [[2.484, 7.552, 1.387], [6.962, 0.501, 6.376], [0.864, 3.269, 1.994]]}}, "structure_relaxed_by_dft": {"cubic_cell_side_angstrom": 10.632, "positions_angstrom": {"B": [[2.317, 1.772, 0.339], [2.031, 2.093, 4.695], [0.255, 6.112, 3.055]], "N": [[0.33, 7.45, 7.905], [1.287, 1.165, 10.32], [9.838, 3.799, 0.582], [7.22, 10.178, 0.375], [0.624, 1.141, 7.503], [0.722, 7.317, 2.495], [3.449, 10.085, 3.683], [1.04, 4.897, 3.213], [4.035, 9.473, 6.456], [5.723, 0.729, 2.461], [3.206, 0.984, 1.287], [5.963, 2.366, 6.565], [5.61, 6.12, 2.385], [1.714, 1.762, 3.35], [2.388, 3.226, 0.531], [5.799, 8.56, 2.633], [5.752, 4.347, 4.427], [8.609, 8.533, 9.208], [6.81, 0.904, 8.434], [7.747, 2.018, 4.896], [9.717, 4.943, 8.1], [2.709, 1.258, 5.677], [5.17, 7.139, 5.146]], "O": [[7.501, 4.259, 2.27], [7.723, 2.02, 1.085], [6.663, 9.062, 6.896], [10.125, 0.84, 4.883], [9.541, 2.62, 2.856], [0.943, 5.606, 5.975], [8.4, 0.296, 2.903], [9.693, 8.703, 3.907], [9.653, 6.042, 3.671], [9.516, 9.806, 6.798], [9.057, 6.154, 10.386], [9.58, 9.12, 1.156], [7.66, 4.52, 6.235], [5.365, 1.384, 10.579], [7.336, 6.171, 8.379], [1.33, 7.873, 10.507], [2.675, 3.153, 7.729], [1.348, 9.717, 5.669], [2.91, 8.496, 8.555], [9.427, 0.395, 9.753], [5.903, 9.899, 4.777], [6.747, 7.294, 0.129], [5.076, 9.703, 9.191], [3.399, 5.156, 9.225], [5.039, 3.288, 1.886], [4.26, 8.037, 0.615], [2.814, 5.717, 1.07], [3.204, 5.37, 4.668], [4.552, 4.977, 6.874], [7.538, 3.516, 8.647], [9.338, 6.956, 6.106], [3.17, 0.589, 8.23], [1.617, 3.277, 5.261], [5.02, 3.241, 8.887], [0.47, 9.578, 8.814], [7.537, 7.288, 4.25], [0.981, 5.242, 9.893], [1.149, 9.876, 2.313]], "Si": [[2.432, 4.744, 10.466], [10.521, 8.798, 2.467], [8.969, 1.466, 3.92], [2.344, 0.355, 2.625], [10.455, 6.093, 7.019], [2.3, 1.641, 7.312], [1.691, 4.802, 4.776], [7.888, 7.018, 9.662], [6.308, 2.52, 8.224], [0.307, 0.643, 9.179], [5.919, 4.44, 2.677], [1.419, 8.187, 8.965], [5.457, 8.669, 5.924], [8.589, 3.283, 1.577], [9.09, 7.29, 4.516], [7.283, 0.598, 1.74], [9.8, 8.724, 8.012], [3.927, 4.123, 8.111], [2.919, 10.212, 5.356], [6.125, 0.17, 9.796], [3.845, 9.753, 8.152], [0.14, 0.104, 6.173], [4.755, 1.721, 1.422], [10.035, 4.93, 9.914], [4.68, 5.449, 5.324], [5.166, 9.998, 3.286], [8.036, 4.793, 7.787], [8.771, 9.709, 10.487], [5.616, 7.501, 1.259], [6.795, 3.337, 5.438], [6.065, 7.208, 3.657]], "Zr": [[2.478, 7.561, 1.378], [6.97, 0.499, 6.379], [0.881, 3.275, 2.011]]}}, "notes_on_the_results": {"known_limit": "Over the 6 cells of amorphous Si₈₅B₈Zr₇ oxynitride with 37% N, 3 of the 18 B atoms have only two neighbours. The learned potential's fast quench often leaves such atoms, so boron's coordination here, and the properties that depend on it, needn't be a real glass's."}, "run_times": ["melt and quench on the learned potential PET-MAD-S 1.6 (with VASP's single points, to correct its pressure), 6 runs (98 to 101 atoms): 6,243 to 6,964 s each on 4 vCPUs (AMD EPYC).", "r²SCAN+rVV10 relaxation in VASP, 6 runs (98 to 101 atoms): 185 to 614 s each on 16 vCPUs (AMD EPYC, Intel Xeon).", "r²SCAN response to a field in VASP, 4 runs (98 to 101 atoms): 1,007 to 1,824 s each on 16 vCPUs (AMD EPYC, Intel Xeon).", "r²SCAN+rVV10 force constants in VASP, 4 runs (98 to 101 atoms): 478 to 560 s each on 16 vCPUs (AMD EPYC, Intel Xeon).", "r²SCAN+rVV10 elastic constants in VASP, 6 runs (98 to 101 atoms): 780 to 989 s each on 16 vCPUs (AMD EPYC, Intel Xeon).", "HSE06 levels in VASP, 4 runs (98 to 101 atoms): 125 to 198 s each on 16 vCPUs (AMD EPYC).", "r²SCAN optical spectrum in VASP, 4 runs (98 to 101 atoms): 435 to 600 s each on 16 vCPUs (AMD EPYC, Intel Xeon).", "r²SCAN response to a field in VASP (again, by damped steps, as the Born charges had missed their sum rule) (98 atoms): 3,623 s on 16 vCPUs (AMD EPYC)."]}